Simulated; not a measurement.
{"formula": "Na6WP4", "space_group": "P6_3mc", "property": "vacancy", "of": {"defect": "Na vacancy", "site": ["Na", "6c", 0.1477, 0.8523, 0], "charge": 0}, "method": {"name": "r²SCAN supercell, relaxed in a fixed cell", "program": "dft", "known_error": "In 25 pure metals the vacancy's energy was 0.3 eV from the measured one on average and up to 1.1 eV off, and five vacancies other than O's in compounds with a gap were 0.2 to 1.1 eV too low; no alloy or metallic compound was checked, and of magnetic compounds only two oxides, whose O vacancies were 0.3 and 0.9 eV too high."}, "notes": ["It is in a supercell of 66 atoms that repeats every 11.6 Å.", "In the compound the chemical potential of Na is at most its element's, and wherever it is lower, the vacancy costs less by as much.", "Only the neutral defect was calculated, though in a crystal with a gap a charged one may cost less.", "An element's sites are numbered in the order in which the structure lists them.", "The values leave out spin–orbit coupling.", "The remaining notes are on the crystal's structure and ground state.", "The gap in r²SCAN is typically 20 to 30% too narrow, by our tests."], "values": {"formation_energy_with_its_atom_put_in_its_element_eV": 2.03, "the_same_with_no_atom_moved_eV": 2.18, "element_as": "bcc Na (space group Im-3m)", "change_of_net_moment_muB": 1.0}, "structure": {"cell": {"a": 9.117, "c": 7.142}, "sites": [["Na", "6c", 0.1477, 0.8523, 0], ["Na", "6c", 0.4676, 0.5324, 0.3228], ["W", "2b", "1/3", "2/3", 0.7107], ["P", "2b", "1/3", "2/3", 0.0329], ["P", "6c", 0.1946, 0.8054, 0.6083]], "relaxed_in": "r²SCAN", "starting_structure": "a calculated one from the Materials Project"}, "ground_state": {"method": "r²SCAN", "program": "dft", "energy_above_hull_meV_per_atom": 0, "magnetic_order": "none"}, "notes_on_the_results": {"notes": ["Of the sites that DFT relaxed, the cheapest is Na1.", "Relaxing moves the nearest atoms: 4 P by between 0.01 Å inwards and 0.10 Å outwards; 2 Na by 0.19 Å inwards.", "The crystal's gap in r²SCAN is 1.52 eV, and the vacancy leaves 1.0 empty states about 0.1 eV above the valence band.", "A learned potential (PET-OMat) gave DFT its first guesses, and found no other low minimum by pushing the atoms around this vacancy. Also relaxed: Na2, 0.22 eV higher (its largest move is Na's 0.21 Å)."]}, "run_times": {"this_property": ["The learned potential PET-OMat, relaxations of a supercell with a vacancy (65 atoms, 2 defect positions): 44 s on 16 vCPUs (Intel Xeon).", "r²SCAN relaxation in a fixed cell, 5 runs (4 k-points): from 27 s (66 atoms, 5 steps) to 46 s (65 atoms, spin-polarised, 5 steps) on 16 vCPUs (Intel Xeon), summing to 3.0 min.", "r²SCAN single point, 7 runs (65 atoms, spin-polarised): from 30 s (4 k-points) to 4.5 min (3×3×3 k-mesh) on 16 vCPUs (Intel Xeon), summing to 8.2 min.", "r²SCAN single point, 2 runs (22 atoms): 10 s (12 k-points) and 29 s (81 k-points) on 4 vCPUs (Intel Xeon).", "Together these used 3.2 vCPU-hours.", "Its runs, timed or not, include those on the perfect crystal, but not any shared ones behind its element's energy."]}}